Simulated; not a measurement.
{"property": "capture of carriers at a defect's level", "host": "wurtzite GaN", "formula": "GaN", "space_group": "P6_3mc", "defect": "Li on a site of Ga next to an interstitial H", "symbol": "Li_Ga–H_i", "level": "(0/-1)", "series": ["Capture at the levels of Li_Ga–H_i in wurtzite GaN", "Capture at the (0/-1) level of Li_Ga in wurtzite GaN, alone and with a neighbouring defect", "Capture at the (0/-1) level of H_i in wurtzite GaN, alone and with a neighbouring defect"], "method": "Every value is calculated by DFT, and not measured, in our plane-wave PAW DFT code. Each is under its method's name: the screened hybrid HSE06; DD-r²SCAN, which is r²SCAN with a share of 1/ε∞ = 0.184 of unscreened exact exchange; the middle-range hybrid HISS; or plain r²SCAN, whose gap is too narrow. The cell has 156 sites, on r²SCAN's lattice, with one mean-value k-point and smooth cutoffs centred on 480 eV (HSE06 and HISS) and 510 eV (DD-r²SCAN and r²SCAN). Each charge's start came from a search of many sites, shapes and spins in r²SCAN and HSE06, on an earlier build. HSE06 relaxed those starts. To find two states that a downhill path joins, one charge's structure is then given the other charge and relaxed. Each method relaxed both states at those spins, and followed each along the line through the minima, with closed shells kept unpolarised. Lower electronic states were searched for at both minima's structures, and not at the other points. The points take a looser SCF tolerance than the default, which moved a test's energy by under 0.2 meV. Where the carrier leaves its orbital on the defect, the difference of the two curves is extended as a straight line. Levels have Kumagai and Oba's correction (Phys. Rev. B 89, 195205), and count from that method's own band edges. The ions beyond the cell are added, as a second vibration that a point charge displaces, to the relaxation energies, Huang–Rhys factors, light, barriers and cross-sections. Cross-sections follow Alkauskas, Yan and Van de Walle (Phys. Rev. B 90, 075202), on each method's anharmonic curves. All take HSE06's electron–phonon coupling with the bands within 26 meV of the edge, uncorrected for the cell's charge, and a point charge's Sommerfeld factor at HSE06's harmonic mean mass. That analysis is by our own code. There is no spin–orbit coupling, dispersion term, vibrational entropy or narrowing of the gap by vibrations.", "lab_check": {"result": "This kind missed most of the marks that were set before it was compared with measurements. Only its levels passed. The figures are HSE06's, mostly for Si, Ge and GaN, and no gate oxide or silicon nitride was checked.", "levels": "Passed in HSE06 and DD-r²SCAN, and missed in the other two. 55 of 57 were found, and missed by 0.13 eV on average (10% of the gap), and by up to 0.67. DD-r²SCAN's missed by 0.13, HISS's by 0.18 and r²SCAN's by 0.28. Differences within a host missed by 0.14 eV, which is 90% of their mean size, though those over 0.2 eV had the right sign in 93% of pairs. The only three in oxides (Ga₂O₃ and ZnO) were all about 0.4 eV too shallow (34 to 71% of their depth). HSE06's gaps of GaN and AlN are 8% too narrow, and the other hybrids' 5 to 16% too wide. Oxides' gaps may be further off.", "relaxation_energies": "Missed. 20 were too large by 0.17 eV on average (53% of the measured mean), as an offset and not a factor, and the other hybrids' were larger still. In GaN about 0.07 eV of that comes from how the measured ones are defined. Changes within a host were good to 28%, and those over 0.1 eV had the right sign in 96% of pairs. Ten phonon energies were 37% too low, largely as they leave out the ions beyond the cell.", "light": "Missed. All 16 energies were too low, by 0.45 eV on average (17%; DD-r²SCAN's missed by 12% and HISS's by 11%) and by up to 1.3 in ZnO, though changes over 0.2 eV within a host all had the right sign. Ten widths in GaN were within 11% on average, but their order was unreliable.", "cross_sections": "Missed badly. 30 of 44 got a value. The 16 that release under three times their relaxation energy were off by a median factor of 10, and by up to 10⁵. The other 14 were off by a median factor of about 6,000, and by up to 10¹⁰ or more, nearly all too low, as were all 7 at attractive centres.", "barriers": "Missed. The cross-sections' own had a value for only 11, which missed by 0.02 eV on average, or as much as their size. Of the 16 classical barriers on the curves, 8 were under 0.1 eV, and the rest were 0.12 to 2.3 eV. So a high barrier or a small cross-section here doesn't show that the real capture is slow."}, "known_error": "A random sample, of 69 levels of 25 defects, was repeated in HSE06 in a cell about twice as large, at one k-point. In gaps over 2 eV the levels moved by 0.3% of the gap on average, the relaxation energies by 1.5% of their mean and the barriers by 5% of theirs. In narrower gaps those were 1.3%, 7% and 27%, the last mostly in a few cases. Cross-sections typically moved under twofold, but at worst by over 10⁵ (in Ge). By the later, fuller set of those repeats, about one in nine distances between the minima, and one in seven Huang–Rhys factors, moved by 10% or more. Searching 26 crossings in all coordinates changed their barriers by about 20% of their mean, and lowered 5 by over 0.1 eV. In a small cell, VASP's HSE06 repeated 172 sums of the two relaxation energies to 0.3% of their mean in the wider gaps, and to 0.5% in the narrower. In one more it ended in another electronic state, and was 55% higher. A barrier that rests on an extended curve is rough. Searching 61 defects again, with three times the random moves, found a lower state at 7 of their 183 stable charges (4%).", "definitions": "Q is the mass-weighted distance along the straight line from the higher charge's minimum (x = 0) to the lower's (x = 1). A charge's relaxation energy is its energy at the other's structure above its own minimum. Its phonon energy is from the cell's curvature along Q about that minimum, and its Huang–Rhys factor counts the phonons in its relaxation. A barrier on the curves is the least classical energy at which the two states meet, with the carrier at its band's edge. Tunnelling or a crossing off the line can make a real activation energy far lower, and a repulsive centre's field adds to it. Marcus's is (released − λ)²/4λ, for the mean relaxation energy λ, where the two are within twofold. A capture is inverted if it releases more than the final charge's relaxation energy. Light's energies are vertical ones, between the level and that band's edge. They're given where they lie in the gap and both charges keep the carrier on the defect, and don't show that it glows. A width is at half height, for a Gaussian. It takes one vibration along the line for all those in the cell, and so is narrower than they would give wherever soft and stiff ones both take part. A cross-section is for direct capture by many phonons alone, into one final structure, and is the coefficient over √(3kT/m), with the density-of-states mass. It leaves out capture through excited or hydrogen-like states, other vibrations, Auger capture and light, so a real one can be far larger. The carrier is taken to be in its band, though many oxides trap holes by themselves. A host's atom between the sites, with an empty site beside it, has sometimes just swung aside by about 1 Å, with its bonds whole. A small v is a vacancy.", "band_gap_eV": {"HSE06": 3.21, "DD-r²SCAN": 3.69, "HISS": 4.06, "r²SCAN": 2.36}, "level_above_valence_band_eV": {"HSE06": 0.55, "DD-r²SCAN": 0.83, "HISS": 0.95, "r²SCAN": 0.21}, "distance_between_the_minima_u½Å": {"HSE06": 1.8, "DD-r²SCAN": 1.86, "HISS": 1.95, "r²SCAN": 0.68}, "longest_move_of_an_atom_Å": {"HSE06": 0.15, "DD-r²SCAN": 0.15, "HISS": 0.15, "r²SCAN": 0.06}, "part_of_each_relaxation_energy_from_ions_beyond_the_cell_eV": 0.14, "states": [{"charge": 0, "net_spin_μB": 1, "structure_in_HSE06": "One H lies between the sites, with 1 N at 1.01 Å. One Li lies 0.80 Å from a 4-fold site of Ga, with 4 N at 1.89 to 2.39 Å, 1 H at 1.91 Å and 3 Ga at 2.59 to 2.69 Å. Those two atoms are 1.91 Å apart.", "relaxation_is_a_rough_one_from_an_extended_curve_in": "HSE06, DD-r²SCAN and r²SCAN", "relaxation_energy_eV": {"HSE06": 0.48, "DD-r²SCAN": 0.57, "HISS": 0.75, "r²SCAN": 0.19}, "phonon_energy_meV": {"HSE06": 33, "DD-r²SCAN": 35, "HISS": 37, "r²SCAN": 28}, "Huang_Rhys_factor": {"HSE06": 12.0, "DD-r²SCAN": 14.0, "HISS": 18.0, "r²SCAN": 3.2}}, {"charge": -1, "net_spin_μB": 0, "structure_in_HSE06": "One H lies between the sites, with 1 N at 1.01 Å. One Li lies 0.69 Å from a 4-fold site of Ga, with 1 H at 1.82 Å, 3 N at 1.93 Å and 3 Ga at 2.66 Å. Those two atoms are 1.82 Å apart.", "relaxation_energy_eV": {"HSE06": 0.71, "DD-r²SCAN": 0.75, "HISS": 0.85, "r²SCAN": 0.23}, "phonon_energy_meV": {"HSE06": 39, "DD-r²SCAN": 40, "HISS": 41, "r²SCAN": 39}, "Huang_Rhys_factor": {"HSE06": 16.0, "DD-r²SCAN": 17.0, "HISS": 19.0, "r²SCAN": 3.7}}], "electron_capture": {"reaction": "Li_Ga–H_i(0) + e⁻ → Li_Ga–H_i(-1)", "centre": "neutral", "energy_released_eV": {"HSE06": 2.66, "DD-r²SCAN": 2.86, "HISS": 3.11, "r²SCAN": 2.15}, "barrier_rests_on_an_extended_curve_in": "r²SCAN", "barrier_on_the_curves_eV": {"r²SCAN": "2.0 to over 2.5, by where the extension begins"}, "Marcus's_barrier_eV": {"HSE06": 1.81, "DD-r²SCAN": 1.81, "HISS": 1.66, "r²SCAN": "over 2.5"}, "emitted_light_eV": {"HSE06": 1.96, "DD-r²SCAN": 2.1, "HISS": 2.26, "r²SCAN": 1.93}, "its_width_at_0_K_eV": {"HSE06": 0.45, "DD-r²SCAN": 0.46, "HISS": 0.48, "r²SCAN": 0.31}, "absorbed_light_that_frees_the_carrier_eV": {"HISS": 3.86}, "doubts_on_the_cross_section": "In HSE06 the capture releases over three times its relaxation energy, where one vibration gives far too little, and other routes usually take over. The coupling along the line is very weak, as it is where symmetry forbids it, so other vibrations, or a band just past the edge, may carry the capture.", "direct_multiphonon_cross_section_at_300_K_cm²": {"HSE06": "under 1e-24", "DD-r²SCAN": "under 1e-24", "HISS": "under 1e-24"}, "in_HSE06": {"coupling_eV_per_u½Å": 0.0037, "coupling_taken_at": "Li_Ga–H_i(0)", "Sommerfeld_factor_at_300_K": 1.0}}, "hole_capture": {"reaction": "Li_Ga–H_i(-1) + h⁺ → Li_Ga–H_i(0)", "centre": "attractive", "energy_released_eV": {"HSE06": 0.55, "DD-r²SCAN": 0.83, "HISS": 0.95, "r²SCAN": 0.21}, "barrier_rests_on_an_extended_curve_in": "HSE06, DD-r²SCAN, HISS and r²SCAN", "barrier_on_the_curves_eV": {"HSE06": 0.0, "DD-r²SCAN": 0.04, "HISS": 0.02, "r²SCAN": 0.0}, "Marcus's_barrier_eV": {"HSE06": 0.0, "DD-r²SCAN": 0.01, "HISS": 0.01, "r²SCAN": 0.0}, "emitted_light_eV": {"HISS": 0.2}, "absorbed_light_that_frees_the_carrier_eV": {"HSE06": 1.26, "DD-r²SCAN": 1.59, "HISS": 1.8, "r²SCAN": 0.44}, "doubts_on_the_cross_section": "A value over 3.2e-14 cm² passes what s-wave scattering allows at 300 K, so it only shows that the capture is very fast.", "direct_multiphonon_cross_section_at_300_K_cm²": {"HSE06": 1.2e-12, "DD-r²SCAN": 5.3e-13, "HISS": 8.3e-13, "r²SCAN": 2.6e-13}, "its_range_among_the_hybrids_in_decades": 0.4, "in_HSE06": {"coupling_eV_per_u½Å": 0.089, "coupling_taken_at": "Li_Ga–H_i(0)", "Sommerfeld_factor_at_300_K": 12.0, "coefficient_at_300_K_cm³_per_s": 1.2e-05, "cross_section_cm²": {"150 K": 2.4e-12, "450 K": 7.4e-13}, "its_activation_energy_near_300_K_eV": -0.03}}, "agreement_between_methods": {"the_level_lies": {"in the gap's lower half": "HSE06, DD-r²SCAN, HISS and r²SCAN"}, "the_lower_barrier_on_the_curves_is": {"the hole's": "HSE06, DD-r²SCAN and HISS"}, "the_electron's_capture_is": {"inverted": "HSE06, DD-r²SCAN, HISS and r²SCAN"}, "the_hole's_capture_is": {"inverted": "HSE06, DD-r²SCAN, HISS and r²SCAN"}, "range_of_λ_among_the_hybrids_as_percent_of_its_mean": 31}, "atoms_in_HSE06": {"orbital_that_takes_the_carrier": "By Löwdin's projections at x = 0.5 and one k-point, which can make like atoms differ, it has 57% on N4 (mostly p), 6% on N7 (mostly p) and 5% on N6 (mostly p), and 8% on the half of the atoms that is furthest from the defect.", "bonds_and_near_distances_that_change_most_Å_from_0_to_-1": ["N4–Li1 2.125 → 1.926", "N5–Li1 2.388 → 2.510", "H1–Li1 1.906 → 1.821", "Ga6–N4 1.977 → 1.904", "Ga5–Li1 2.588 → 2.658", "Ga4–Li1 2.588 → 2.657"], "columns": "atom | place at x = 0, in Å from the defect's middle | move to x = 1, in Å | moments at x = 0 and 1, in μB | Bader charges likewise", "nearest_atoms": ["H1 | 0.01 0.01 0.95 | -0.07 -0.04 0.02 | 0.00 0.00 | 0.33 0.34", "Li1 | -0.01 -0.01 -0.95 | -0.05 -0.03 0.11 | 0.02 0.00 | 0.86 0.86", "N1 | -0.06 -0.03 1.96 | 0.00 0.00 0.02 | 0.01 0.00 | -1.49 -1.50", "N2 | -0.08 1.88 -0.83 | 0.02 0.01 0.00 | 0.02 0.00 | -1.75 -1.75", "N3 | 1.59 -1.01 -0.83 | 0.02 0.01 0.00 | 0.02 0.00 | -1.75 -1.75", "N4 | -1.85 -1.07 -0.88 | 0.12 0.07 0.05 | 0.68 0.00 | -1.31 -1.75", "N5 | -0.05 -0.03 -3.34 | -0.01 -0.01 -0.02 | 0.01 0.00 | -1.71 -1.71", "Ga1 | -0.06 1.85 2.47 | 0.00 0.00 -0.01 | 0.00 0.00 | 1.70 1.70", "Ga2 | 1.57 -0.98 2.47 | 0.00 0.00 -0.01 | 0.00 0.00 | 1.70 1.70", "Ga3 | -1.69 -0.97 2.47 | -0.01 -0.01 0.00 | 0.00 0.00 | 1.70 1.70", "Ga4 | 1.58 -0.99 -2.74 | -0.02 0.02 0.01 | 0.00 0.00 | 1.67 1.67", "Ga5 | -0.06 1.86 -2.74 | 0.00 -0.03 0.01 | 0.00 0.00 | 1.67 1.67", "Ga6 | -1.67 -0.96 -2.85 | -0.01 -0.01 0.11 | 0.02 0.00 | 1.67 1.67", "N6 | -3.25 -3.72 -0.79 | 0.00 -0.01 0.01 | 0.04 0.00 | -1.67 -1.69", "N7 | -4.84 -0.95 -0.80 | -0.01 0.00 0.01 | 0.04 0.00 | -1.67 -1.69"]}, "curves_in_HSE06": {"columns": "x | Q in u½Å | the cell's energy in eV above its own minimum, of Li_Ga–H_i(0) | of Li_Ga–H_i(-1). Brackets mark a point that the curve leaves out, as one charge's electrons are changing their state there or before it, and a dash one that wasn't obtained.", "points": ["-2.41 | -4.35 | 2.590 | 5.626", "-1.76 | -3.17 | 1.394 | 3.840", "-1.15 | -2.08 | 0.601 | 2.433", "-0.59 | -1.06 | 0.154 | 1.368", "0.00 | 0.00 | 0.000 | 0.564", "0.25 | 0.45 | 0.026 | 0.322", "0.50 | 0.90 | 0.098 | 0.145", "0.75 | 1.35 | 0.196 | 0.037", "1.00 | 1.80 | (0.289) | 0.000", "1.49 | 2.68 | (0.505) | 0.148", "1.98 | 3.56 | – | 0.614", "2.46 | 4.43 | – | 1.417", "2.94 | 5.30 | – | 2.622"]}, "host_crystal": {"primitive_cell_Å": ["3.1839 0.0000 0.0000", "-1.5920 2.7574 0.0000", "0.0000 0.0000 5.1846"], "supercell_matrix": [[3, -1, 1], [-2, -3, 2], [1, -2, -2]], "nearest_image_Å": 12.6, "means_over_directions_in_r²SCAN": {"optical_permittivity": 5.43, "static_permittivity": 9.95, "mean_longitudinal_optical_phonon_meV": 91}, "masses_of_one_band_and_valley_in_HSE06": {"electron": {"density_of_states": 0.2, "harmonic_mean": 0.2}, "hole": {"density_of_states": 1.4, "harmonic_mean": 0.51}}}, "run_times": ["HSE06 relaxation and search for lower electronic states in our DFT code, 3 runs (157 atoms): 21 to 27 s each on one H200.", "HSE06 in our DFT code: both charges' relaxations, the points of both curves, and the searches for lower electronic states (157 atoms): 163 s on one H200.", "HSE06 relaxation of the perfect supercell, and band edges in the primitive cell, in our DFT code (156 atoms): 19 s on one H200.", "HSE06 electron–phonon couplings with the band edges in our DFT code (157 atoms): 118 s on one H200.", "DD-r²SCAN in our DFT code: both charges' relaxations, the points of both curves, and the searches for lower electronic states (157 atoms): 207 s on one H200.", "DD-r²SCAN relaxation of the perfect supercell, and band edges in the primitive cell, in our DFT code (156 atoms): 17 s on one H200.", "HISS in our DFT code: both charges' relaxations, the points of both curves, and the searches for lower electronic states (157 atoms): 274 s on one H200.", "HISS relaxation of the perfect supercell, and band edges in the primitive cell, in our DFT code (156 atoms): 28 s on one H200.", "r²SCAN in our DFT code: both charges' relaxations, the points of both curves, and the searches for lower electronic states (157 atoms): 521 s on 32 vCPUs (AMD EPYC).", "r²SCAN relaxation of the perfect supercell, and band edges in the primitive cell, in our DFT code (156 atoms): 12 s on one H200."]}